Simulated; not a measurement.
{"formula": "Ta3V3Rh2", "space_group": "Pmm2", "property": "optical response and colour of a metal", "method": {"name": "r²SCAN", "program": "dft", "known_error": "In our tests on 21 metals, its reflectance near 633 nm missed the measured one by 4 percentage points in the median, but by 19 to 28 in copper, TiN and AuAl₂, and in an earlier test by 38 in VN."}, "notes": ["The spectrum is that of independent particles, without local fields or spin–orbit coupling. The free electrons' damping isn't calculated, but taken as 0.1 eV. The transitions between bands are smeared by 0.1 eV, and their lifetimes, which would smooth peaks and dips, are left out.", "A reflectance is a flat surface's at normal incidence, and the colour is that of its mirror reflection in daylight. They and ε are means over polarisations. The film is free-standing and has that mean ε, and the sunlight is AM1.5G. The sphere is far smaller than the wavelength, and a value for a range is a mean over photon energy.", "The lowest plasmon is taken as the first energy at which ε₁ rises through zero with an ε₂ under 2, or under 5 if that zero is sharp. The strongest peak of energy loss can lie far higher. Over 8 eV ε₁ often grazes zero, so the plasmon can be many eV wide, and another zero could have counted. Its energy hasn't been tested against measurement."], "values": {"unscreened_plasma_energy_of_free_electrons_eV": 3.48, "least_unscreened_plasma_energy_over_polarisations_eV": 3.37, "polarisation_of_plasmon_and_onset": "none, as they are those of the mean ε", "lowest_plasmon_eV": 10.58, "interband_onset_eV": null, "reflectance_percent": {"450 nm": 62, "550 nm": 70, "633 nm": 68, "650 nm": 68}, "permittivity_at_633_nm": {"ε1": -6.8, "ε2": 43}, "interband_ε2": {"0.5 eV": 104, "0.75 eV": 79, "1 eV": 52, "1.25 eV": 52, "1.5 eV": 55, "2 eV": 42, "3 eV": 17, "5 eV": 12}, "plasmonic_quality_−ε1/ε2_at_633_nm": 0.16, "colour_CIELAB": {"L*": 86, "a*": -3, "b*": 6, "C*": 6}, "sunlight_absorbed_by_an_opaque_piece_percent": 33, "daylight_through_a_10_nm_film_percent": 11, "width_of_hyperbolic_range_eV": 0.0, "absorption_of_a_small_sphere_in_water_um2_per_um3": {"400 to 700 nm": 11, "700 to 1350 nm": 2.7}, "mean_interband_ε2_from_800_to_2500_nm": 65}, "structure": {"cell": {"a": 4.907, "b": 5.047, "c": 4.94}, "sites": [["Ta", "1a", 0, 0, 0], ["Ta", "2h", 0.5, 0.2507, 0.2623], ["V", "1a", 0, 0, 0.5022], ["V", "2f", 0.2494, 0.5, 0.7559], ["Rh", "1b", 0, 0.5, 0.2587], ["Rh", "1c", 0.5, 0, 0.7568]], "relaxed_in": "r²SCAN", "starting_structure": "a calculated one from the Open Quantum Materials Database"}, "ground_state": {"method": "r²SCAN", "program": "dft", "energy_above_hull_meV_per_atom": 66, "magnetic_order": "none"}, "notes_on_the_results": {"notes": ["The free electrons' plasma energy is 3.48 eV (3.4 along a, 3.6 along b and 3.5 along c). The mean ε₁ first rises through zero at 0.31 eV, but with an ε₂ of 135 that is too damped to count as a plasmon. The lowest zero that is sharp, or has little loss, is the plasmon at 10.58 eV.", "The mean ε₂ of the transitions between bands is already over 1 at 0.3 eV, the lowest energy that is looked at, so no onset is given. A clear window, in which it stays under 1 just above the plasmon, is looked for only where the plasmon lies under 5 eV.", "At 633 nm, depending on the polarisation, it reflects 66% along a, 68% along b and 68% along c, a contrast of 2 points.", "The absorption of a small sphere of it in water has no strong, clear peak between 0.5 and 5 eV, but rises to 45 μm² per μm³ by 5 eV. The sphere's plasmon needs ε₁ near −3.5 and a small ε₂.", "From 0.60 eV to 0.94 eV, ε₁ is negative for one polarisation and positive for another, and that is the widest of several such stretches. But to count as hyperbolic it has to be larger in size than ε₂ in both, and no such range is 0.05 eV wide. Within that stretch it comes nearest at 0.78 eV, where ε is 6.9 + 79i along a, −7.0 + 81i along b and 0.74 + 74i along c."]}, "run_times": {"this_property": ["r²SCAN single point with independent-particle optics (8 atoms, 490 k-points, 245-point k-mesh for the optics, 135 bands, k·p interpolation between the k-points): 3.2 min on 4 vCPUs (Intel Xeon)."]}}